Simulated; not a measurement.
{"formula": "KNaSO4", "space_group": "P-3m1", "property": "surface energy and band edges", "of": {"face": "(0 1 -1 2)", "termination": "2 O, with O at 0.25 Å beneath it as cut"}, "method": {"name": "r²SCAN on a slab, with HSE06 for the band edges that are marked so", "program": "dft", "known_error": "In our tests on ten faces, ionisation energies were on average 0.4 eV off in HSE06 and 0.8 in r²SCAN, and up to 1.1 and 1.7 too low (MgO), and seven faces' affinities 0.3 and 0.4 eV off on average, and up to 0.9 and 1.2; the surface energy is untested."}, "notes": ["The band edges are the crystal's own, and leave out the face's states in the gap.", "The cut breaks 17.9 K–O (2.51 to 3.00 Å) and 11.9 Na–O (2.36 to 3.23 Å) bonds per nm², for the two new faces together.", "The slab is bare and stoichiometric. A learned potential (PET-OMat) chose its cut and starting positions, from which r²SCAN relaxed it, with its middle held. A reconstruction may have been missed.", "The remaining notes are on the crystal's structure and ground state.", "A real form can lie above another if it is made at high pressure or temperature. DFT can also misrank two forms, as r²SCAN puts rutile above anatase, and hcp Co above bcc.", "The gap in r²SCAN is typically 20 to 30% too narrow, by our tests."], "caution": "Some of these results are doubtful; see the notes after them.", "structure": {"cell": {"a": 5.584, "c": 7.15}, "sites": [["K", "2d", "1/3", "2/3", 0.1629], ["Na", "1a", 0, 0, 0], ["Na", "1b", 0, 0, 0.5], ["S", "2d", "1/3", "2/3", 0.7175], ["O", "2d", "1/3", "2/3", 0.5139], ["O", "6i", 0.1888, 0.8112, 0.7912]], "relaxed_in": "r²SCAN", "starting_structure": "a calculated one from the Materials Project", "slab": {"atoms": 84, "thickness_A": 17.2, "surface_cell": {"a": 5.58, "b": 12.03, "gamma": 90.0}}}, "values": {"surface_energy_J_per_m2": 0.42, "ionisation_energy_eV": 5.57, "electron_affinity_eV": -0.56, "ionisation_energy_hse06_eV": 6.43, "electron_affinity_hse06_eV": -0.76, "filled_surface_states_above_valence_top_eV": 0.23, "tensile_surface_stress_averaged_over_directions_N_per_m": 0.5, "outer_atoms_move_out_from_slab_middle_A": {"O": -0.32}}, "ground_state": {"method": "r²SCAN", "program": "dft", "energy_above_hull_meV_per_atom": 34, "magnetic_order": "none"}, "notes_on_the_results": {"notes": ["Relaxing moves K atoms by up to 3.1 Å, so the values are of a face that has rearranged, and may no longer end as it was cut.", "Relaxed in a learned potential, the crystal itself gains a little by distorting, which may have lowered this surface energy by up to 0.04 J/m².", "The slab's lowest empty level lies 1.1 eV below the crystal's conduction band. It isn't counted as a state of the face, since it is bound by under 0.7 eV, if at all, and so probably spreads into the vacuum.", "The gap is wider than any in our tests, so the band edges may be off by more than in those.", "The remaining notes are on the crystal's structure and ground state.", "Another structure of this formula, one from the Materials Project in space group P3m1, lies 20 meV per atom below the crystal."]}, "run_times": {"this_property": ["The learned potential PET-OMat, first guess at the structure, which DFT may not use (14 atoms): 9 s on 4 vCPUs (AMD EPYC).", "The learned potential PET-OMat, screening and relaxations of candidate slabs, 3 runs (at most 128 atoms): from 3.4 min (1 face) to 13 min (12 faces) on 16 vCPUs (Intel Xeon), summing to 23 min.", "r²SCAN relaxation in a fixed cell, 6 runs (cell with vacuum): from 20 s (56 atoms, 6 k-points, 7 steps) to 1.9 min (140 atoms, 4 k-points, 13 steps) on 16 vCPUs (AMD EPYC), summing to 5.1 min.", "r²SCAN single point, 6 runs (cell with vacuum): from 17 s (56 atoms, 8 k-points) to 44 s (140 atoms, 6 k-points) on 16 vCPUs (AMD EPYC), summing to 2.9 min.", "r²SCAN single point, 4 runs: from 13 s (14 atoms, 72 k-points) to 47 s (28 atoms, 36 k-points) on 4 vCPUs (Intel Xeon), summing to 1.9 min.", "r²SCAN single point with band energies, 3 runs (cell with vacuum): from 84 s (140 atoms, 6 k-points, bands at 14 k-points) to 95 s (84 atoms, 8 k-points, bands at 18 k-points) on 16 vCPUs, summing to 4.5 min.", "r²SCAN single point with band energies (14 atoms, 36 k-points, bands at 1 k-point): 5 s on 4 vCPUs (Intel Xeon).", "HSE06 single point with band energies (14 atoms, 36 k-points, bands at 2 k-points): 9 s on 16 vCPUs (AMD EPYC).", "HSE06 single point (56 atoms, 3 k-points, cell with vacuum): 28 s on 16 vCPUs (AMD EPYC).", "Together these used 9.8 vCPU-hours.", "These runs were for 3 cuts of its faces together."]}}